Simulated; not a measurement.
{"formula": "AgAuTeSe3", "space_group": "P2_1/m", "property": "point defect", "of": {"defect": "Au vacancy"}, "method": {"name": "HSE06 supercell at one k-point, with the atoms held where r²SCAN+rVV10 left them after a search in PBEsol, and corrected for its size", "program": "VASP 6.6.1, with our DFT code for the band gap and the permittivities, and pydefect 0.10.1 for the correction", "known_error": "This sort of defect wasn't checked systematically, but donors' levels deeper than 0.1 eV were 0.3 eV from measured ones on average, and anion vacancies' 0.5 eV; those tests had no host whose gap r²SCAN closes."}, "notes": ["Charges from +1 to −3 were calculated, in a supercell of 48 atoms whose images lie 11.6 Å apart. There, at one mean-value k-point, away from Γ, VASP relaxed 16 defect structures with PBEsol, and then, with r²SCAN+rVV10, the best at each charge that the defect held. A relaxation stops, often at its first step in the second functional, once it is predicted to gain under 4 meV more in the first or 8 meV in the second, and that gain is counted. One that runs out of steps may have up to 50 meV left. The size correction (after Kumagai and Oba) uses a static permittivity of 11 to 28 by axis, from our DFT code's perturbation theory with r²SCAN. That functional gives this crystal next to no gap, so the permittivity is a rough one, from a coarse k-mesh that avoids the points of high symmetry, and with the response to a field in HSE06.", "A shallow level's depth isn't the hybrid's own, since the model takes its mass and permittivity from the study in r²SCAN.", "The remaining notes are on the crystal's structure and ground state.", "r²SCAN+rVV10 puts Cu's and Ag's filled d levels too high, so such a compound's gap is typically 0.6 to 1.1 eV too narrow, and can close."], "caution": "Some of these results are doubtful; see the notes after them.", "structure": {"cell": {"a": 4.437, "b": 7.856, "c": 8.646, "beta": 96.69}, "sites": [["Ag", "2e", 0.4893, 0.25, 0.6482], ["Au", "2a", 0, 0, 0], ["Te", "2e", 0.3828, 0.25, 0.9502], ["Se", "2e", 0.3977, 0.25, 0.35], ["Se", "4f", 0.0628, 0.0102, 0.2923]], "relaxed_in": "r²SCAN+rVV10", "starting_structure": "a calculated one, made by putting other elements into a structure from the Materials Project or the Crystallography Open Database and relaxing it with the learned potential PET-OMat"}, "values": {"host_band_gap_eV": 0.22, "stable_charges": [1, 0], "transition_levels": [{"charges": "+1/0", "above_valence_band_eV": 0.2, "below_conduction_band_eV": 0.02, "kind": "shallow donor"}]}, "ground_state": {"method": "r²SCAN+rVV10", "program": "our DFT code", "energy_above_hull_meV_per_atom": 36, "magnetic_order": "none"}, "notes_on_the_results": {"notes": ["VASP then ran HSE06 on two of the defect's structures and on the perfect cell, with the atoms held. Those are the states that were stable in r²SCAN or might become so, and the hybrid hasn't tested any other charge. The valence-band top is the perfect cell's highest level, moved by r²SCAN's step from its k-point to the true top, and the gap of 0.2 eV is HSE06's by our DFT code. Spin–orbit coupling is left out, and may narrow that gap by up to a few tenths of an eV.", "As the Fermi level rises through the gap, the defect's charge goes from +1 to 0. (+1/0) is shallow: no deeper state of its electron was found, and a hydrogen-like model with a calculated band mass of 0.39 free-electron masses binds it by roughly 0.02 eV. No negative state was found to be stable in the gap (though the crossing (+1/−1) lies only 0.14 eV inside the conduction band).", "Counting from the valence-band top, the study from r²SCAN+rVV10's energies, in the same gap, has (+1/−1) at 0.15 eV.", "At a charge of +1, its 2 nearest Se (at first 2.51 Å away) move about 0.4 Å outwards, and its 2 nearest Te (at first 2.66 Å away) move about 0.7 Å inwards.", "With so narrow a gap in r²SCAN the bands are far from parabolic, so the band mass is rough, and so is a shallow level's depth.", "In r²SCAN+rVV10 the crystal's bands meet or nearly do, so its step to the valence-band top is rough."]}, "run_times": {"this_property": ["Our DFT code, r²SCAN single point, 2 runs (12 atoms): 9 s (45 k-points) and 44 s (300 k-points) on 4 vCPUs (Intel Xeon 6975P-C).", "Our DFT code, r²SCAN single point with band energies, 3 runs (12 atoms): from 22 s (160 k-points, bands at 10 k-points) to 40 s (160 k-points, bands at 248 k-points) on 4 vCPUs, summing to 85 s.", "Our DFT code, HSE06 single point with band energies (12 atoms, 54 k-points, bands at 7 k-points): 5.2 min on 16 vCPUs (Intel Xeon Platinum 8488C).", "Our DFT code, HSE06 single point (12 atoms, 54 k-points): 3.8 min on 16 vCPUs (AMD EPYC).", "Our DFT code, r²SCAN DFPT permittivity and Born charges with their ground state, stopped by an error (12 atoms, 45 k-points): 6.9 min on 16 vCPUs (Intel Xeon).", "Our DFT code, HSE06 DFPT permittivity and Born charges with their ground state (12 atoms, 45 k-points): 31 min on 32 vCPUs (AMD EPYC).", "Our DFT code, r²SCAN DFPT Γ-point phonons with their ground state (12 atoms, 45 k-points): 69 min on 4 vCPUs (Intel Xeon 6975P-C).", "pydefect, finite-size charge corrections, 19 runs: 2 to 3 s each on 4 vCPUs, summing to 41 s.", "Its runs, timed or not, include those on the perfect crystal, and the semilocal search for the defect's structures."]}}